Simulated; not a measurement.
{"formula": "Ag2HgSiO4", "space_group": "Fmm2", "property": "Bader charges", "method": {"name": "r²SCAN, with Bader's analysis of the density", "program": "our DFT code", "known_error": "In our tests on over 100 crystals, our DFT code's and VASP's mean charges of an element differed by 0.01 e in the median, and by about 0.3 e at most, in perchlorates, where our DFT code's match a calculation with all the electrons."}, "notes": ["Sites are numbered by element in the order of the structure's list, and are given only where an element's atoms differ by 0.05 e or more.", "A Bader charge is not an oxidation state: in a salt it's usually smaller, and in an alloy it also counts how the atoms share the space.", "Our own script averages the atoms' charges, and gives any maximum of the density on a bond between two like atoms of a non-metal or metalloid to those atoms.", "The values leave out spin–orbit coupling.", "The remaining notes are on the crystal's structure and ground state.", "r²SCAN puts Cu's and Ag's filled d levels too high, so such a compound's gap is typically 0.8 to 1.5 eV too narrow, and can close."], "structure": {"cell": {"a": 6.554, "b": 6.69, "c": 10.486}, "sites": [["Ag", "8b", 0.25, 0.25, 0], ["Hg", "4a", 0, 0, 0.2172], ["Si", "4a", 0, 0, 0.7628], ["O", "8c", 0, 0.1924, 0.6644], ["O", "8d", 0.2049, 0, 0.8502]], "relaxed_in": "r²SCAN", "starting_structure": "a calculated one from the Alexandria database"}, "values": {"mean_charges_e": {"Ag": 0.64, "Hg": 1.04, "Si": 3.29, "O": -1.41}, "charges_of_unlike_sites_e": {"O1": -1.37, "O2": -1.44}, "mean_basin_volumes_Å3": {"Ag": 19.4, "Hg": 19.6, "Si": 2.9, "O": 13.4}}, "ground_state": {"method": "r²SCAN", "program": "our DFT code", "energy_above_hull_meV_per_atom": 81, "magnetic_order": "none"}, "run_times": {"this_property": ["Our DFT code, r²SCAN single point with Bader charges (8 atoms, 864 k-points): 37 s on 4 vCPUs (AMD EPYC)."]}}